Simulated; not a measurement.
{"formula": "TaS4", "space_group": "C2/c", "property": "electric field gradients and quadrupole couplings", "method": {"name": "r²SCAN+rVV10", "program": "dft", "known_error": "In our tests on 74 crystals, 83 quadrupole couplings of various elements lay typically 10% from the measured ones, and within 25% four times in five, though small ones can be far off."}, "notes": ["The gradients are for atoms at rest. Vzz is the tensor's principal value of largest size. A coupling is the size of eQVzz/h, for the isotope's tabulated quadrupole moment Q (Stone, IAEA, INDC(NDS)-0833, 2021). A site's number counts its element's sites in the structure's order.", "Spin–orbit coupling is left out, which can move the gradients at and beside Ta. In our tests it moved some heavy elements' by next to nothing, and Bi's in Bi₂Se₃ by over half."], "caution": "The crystal's structure or ground state is in some doubt; see the notes after the results.", "structure": {"cell": {"a": 13.272, "b": 10.454, "c": 7.01, "beta": 113.35}, "sites": [["Ta", "8f", 0.1327, 0.2486, 0.3824], ["S", "8f", 0.0095, 0.3474, 0.0191], ["S", "8f", 0.0292, 0.1504, 0.037], ["S", "8f", 0.2279, 0.1907, 0.7578], ["S", "8f", 0.2476, 0.0594, 0.5538]], "relaxed_in": "r²SCAN+rVV10", "starting_structure": "a guess, made by putting other elements into another crystal's structure, and relaxing or resizing it with learned potentials"}, "values": {"sites": {"Ta": {"Vzz_1e21_V_per_m2": -10.4, "asymmetry": 0.46, "isotope": "181Ta", "quadrupole_coupling_size_MHz": 800, "highest_NQR_line_MHz": 168}, "S1": {"Vzz_1e21_V_per_m2": 21.9, "asymmetry": 0.14, "Vzz_axis": "towards a neighbouring S", "isotope": "33S", "quadrupole_coupling_size_MHz": 36.8, "highest_NQR_line_MHz": 18.4}, "S2": {"Vzz_1e21_V_per_m2": 22.2, "asymmetry": 0.15, "Vzz_axis": "towards a neighbouring S", "isotope": "33S", "quadrupole_coupling_size_MHz": 37.2, "highest_NQR_line_MHz": 18.7}, "S3": {"Vzz_1e21_V_per_m2": 22.2, "asymmetry": 0.12, "Vzz_axis": "towards a neighbouring S", "isotope": "33S", "quadrupole_coupling_size_MHz": 37.2, "highest_NQR_line_MHz": 18.7}, "S4": {"Vzz_1e21_V_per_m2": 20.9, "asymmetry": 0.01, "Vzz_axis": "towards a neighbouring S", "isotope": "33S", "quadrupole_coupling_size_MHz": 35.1, "highest_NQR_line_MHz": 17.5}}}, "ground_state": {"method": "r²SCAN+rVV10", "program": "dft", "energy_above_hull_meV_per_atom": 67, "magnetic_order": "none"}, "notes_on_the_results": {"notes": ["By Löwdin's projections, S1's p orbital along the axis of Vzz holds 1.06 electrons, and the two across it 1.61 each on average; S2's p orbital along the axis of Vzz holds 1.06 electrons, and the two across it 1.61 each on average; S3's p orbital along the axis of Vzz holds 1.06 electrons, and the two across it 1.59 each on average. These counts move charge from anions to cations, so they compare only between sites with like neighbours, and to about 0.03 electron. In our tests such counts followed large changes of a gradient, but not always those of about 10%.", "The remaining notes are on the crystal's structure and ground state.", "Learned potentials relaxed some other structures of this formula and put them higher, and DFT didn't calculate them, so one may still be lower.", "At its size, the gap in r²SCAN+rVV10 is typically 20 to 40% too narrow, by our tests, and can be under half the real one."]}, "run_times": {"this_property": ["r²SCAN+rVV10 single point with electric field gradients (20 atoms, 96 k-points): 12 s on 16 vCPUs (AMD EPYC).", "r²SCAN+rVV10 single point (20 atoms, 96 k-points): 15 s on 16 vCPUs (AMD EPYC).", "Together these used 7.2 vCPU-minutes."]}}